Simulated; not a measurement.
{"formula": "Ce", "space_group": "P6_3/mmc", "property": "plasma frequency and Fermi velocity", "method": {"name": "r²SCAN", "program": "The DFT code and BoltzTraP2 26.3.1", "known_error": "In our tests on 28 metals, its plasma frequencies missed the measured ones by 13% in the median and were mostly too high, most of all in the magnets Fe and FeSn, at 1.7 and 2.6 times the measured."}, "notes": ["BoltzTraP2 interpolated the bands from 1029 irreducible k-points. The sums over the Fermi surface are at 300 K, without spin–orbit coupling. The plasma frequency is Drude's, unscreened. All electrons are taken to have one mean free path λ, which isn't calculated. Correlations that make electrons heavier are left out.", "Where Ce's 4f states lie at the Fermi level, their correlation can make the real velocity and plasma frequency far lower.", "The remaining notes are on the crystal's structure and ground state.", "A real form can lie above another if it is made at high pressure or temperature. DFT can also misrank two forms, as r²SCAN puts rutile above anatase, and hcp Co above bcc.", "r²SCAN leaves the 4f electron of trivalent Ce at the Fermi level, which can make an insulator a metal. A partly filled 4f shell has several states in r²SCAN, and a calculation can end in one that is up to 0.1 eV per atom above the lowest."], "caution": "The crystal's structure or ground state is in some doubt; see the notes after the results.", "values": {"plasma_frequency_eV": 4.15, "rms_fermi_velocity_1e5_m_per_s": 3.08, "resistivity_times_mean_free_path_1e-16_ohm_m2": 9.56, "lowest_plasma_frequency_eV": 4.12, "highest_plasma_frequency_eV": 4.22, "resistivity_times_mean_free_path_along_best_axis_1e-16_ohm_m2": 9.29, "resistivity_times_mean_free_path_along_worst_axis_1e-16_ohm_m2": 9.7}, "structure": {"cell": {"a": 3.306, "c": 10.914}, "sites": [["Ce", "2a", 0, 0, 0], ["Ce", "2c", "1/3", "2/3", 0.25]], "relaxed_in": "r²SCAN", "starting_structure": "a calculated one from the Materials Project"}, "ground_state": {"method": "r²SCAN", "program": "dft", "energy_above_hull_meV_per_atom": 70, "magnetic_order": "none"}, "notes_on_the_results": {"notes": ["The plasma frequency is 4.12 eV in the ab plane and 4.22 along c, with a root mean square of 4.15. On their own k-mesh, these sums have 1.79 states per eV and atom at the Fermi level.", "The resistivity times λ is 9.70 × 10⁻¹⁶ Ω m² in the ab plane and 9.29 along c, with a harmonic mean of 9.56.", "The remaining notes are on the crystal's structure and ground state.", "Another structure of this formula, a measured one (COD 9010987) in space group Fm-3m, lies 68 meV per atom below the crystal."]}, "run_times": {"this_property": ["r²SCAN single point with band energies, 6 runs (4 atoms, 576 k-points): from 9 s (bands at 72 k-points) to 21 s (bands at 320 k-points) on 4 vCPUs (AMD EPYC), summing to 95 s.", "r²SCAN single point with band energies (4 atoms, 576 k-points, bands at 1,029 k-points): 8 s on 16 vCPUs (AMD EPYC).", "BoltzTraP2, band interpolation and Boltzmann transport, 4 runs (4 atoms, 10 bands): from 7 s (72 irreducible k-points) to 15 s (1,029 irreducible k-points) on 4 vCPUs (AMD EPYC), summing to 39 s.", "Together these used 11 vCPU-minutes."]}}